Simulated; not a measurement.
{"formula": "CuAg5Au2", "space_group": "Pbam", "property": "electric field gradients and quadrupole couplings", "method": {"name": "r²SCAN", "program": "dft", "known_error": "These runs use's own PAW data, which differ from the ground state's."}, "notes": ["The gradients are for atoms at rest. Vzz is the tensor's principal value of largest size. A coupling is the size of eQVzz/h, for the isotope's tabulated quadrupole moment Q (Stone, IAEA, INDC(NDS)-0833, 2021). A site's number counts its element's sites in the structure's order.", "Spin–orbit coupling is left out, which can move the gradients at and beside Au. In our tests it moved some heavy elements' by next to nothing, and Bi's in Bi₂Se₃ by over half."], "caution": "Some of these results are doubtful; see the notes after them.", "values": {"sites": {"Cu": {"Vzz_1e21_V_per_m2": -1.8, "asymmetry": 0.95, "isotope": "63Cu", "quadrupole_coupling_size_MHz": 9.56, "highest_NQR_line_MHz": 5.45}, "Ag1": {"Vzz_1e21_V_per_m2": -2.85, "asymmetry": 0.19}, "Ag2": {"Vzz_1e21_V_per_m2": -2.7, "asymmetry": 0.81}, "Ag3": {"Vzz_1e21_V_per_m2": -1.59, "asymmetry": 0.0}, "Au": {"Vzz_1e21_V_per_m2": -5.61, "asymmetry": 0.27, "Vzz_axis": "along c (towards a neighbouring Au)", "isotope": "197Au", "quadrupole_coupling_size_MHz": 74.2, "highest_NQR_line_MHz": 37.6}}}, "structure": {"cell": {"a": 7.616, "b": 12.044, "c": 2.903}, "sites": [["Cu", "2a", 0, 0, 0], ["Ag", "2c", 0, 0.5, 0], ["Ag", "4g", 0.0038, 0.2623, 0], ["Ag", "4h", 0.2327, 0.1217, 0.5], ["Au", "4h", 0.2254, 0.8813, 0.5]], "relaxed_in": "r²SCAN", "starting_structure": "a calculated one from the Alexandria database"}, "ground_state": {"method": "r²SCAN", "program": "dft", "energy_above_hull_meV_per_atom": 38, "magnetic_order": "none"}, "notes_on_the_results": {"notes": ["At Au, a coarser mesh of k-points changes the gradient by 7%.", "By Löwdin's projections in the DFT code, Au's d orbitals hold 9.79 electrons, and dxy + dx²−y² − (dxz + dyz)/2 − dz² is +0.01, with z along the axis of Vzz. These counts move charge from anions to cations, so they compare only between sites with like neighbours, and to about 0.03 electron. A positive imbalance makes Vzz more positive, but uneven p orbitals, which aren't counted, often outweigh it.", "The gradient at Au is less sure than the known error says. Those of linear gold(I) were 11 to 38% too small, and those of square-planar gold(III) up to 1.9 mm/s off, most of all where the measured one is near zero.", "At Cu, Ag1, Ag2 and Ag3, a coarser mesh of k-points may change the gradient by up to a quarter, or by 0.04 × 10²¹ V/m² where it is small.", "Where the asymmetry is near 1, Vzz's sign and axis say little."]}, "run_times": {"this_property": ["r²SCAN single point with electric field gradients (16 atoms, 720 k-points): 2.9 min on 4 vCPUs (Intel Xeon).", "r²SCAN single point with electric field gradients on a coarser k-mesh as a check (16 atoms, 330 k-points): 1.7 min on 4 vCPUs (Intel Xeon).", "r²SCAN single point (16 atoms, 330 k-points): 27 s on 16 vCPUs (Intel Xeon).", "Together these used 26 vCPU-minutes."]}}